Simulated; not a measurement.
{"material": "amorphous Si₆₇N₃₃ at 2.591 g/cm³", "family": "covalent amorphous films", "design": {"base": "Si", "second": "N", "second_percent": 33, "third": null, "third_percent": 0, "fourth": null, "fourth_percent": 0, "packing": 98}, "nominal_atomic_percent": {"N": 33.0, "Si": 67.0}, "method": "One cell of this glass, which learned potentials quenched from the melt and DFT then relaxed. One cell's values scatter about the glass's. Springs hindered gas molecules from forming while it was hot, and where there is Si they also hinder any O from bonding to C or H. The density is an input. So fast a quench leaves far more dangling bonds than a real film has, and the composition may really crystallise or unmix. VASP then calculated the cells in r²SCAN+rVV10 at one k-point, without spin. A cell counts as relaxed if no force is over 0.15 eV/Å. A learned potential proposes how the ions follow a strain or a field, and directions in which it slides are pinned. That can leave one cell's modulus a fifth too high. The moduli are Voigt's averages, an upper bound. Neighbours are counted within 0.4 Å of the sum of their covalent radii but not across four-membered rings, and their means are over the atoms other than hydrogen. The mean bond length averages each kind of bond's median, and leaves out bonds to hydrogen. The formation energy is from the elements' crystals and molecules, whose runs had their own cutoff and k-meshes, with no correction. The electrons' responses are plain r²SCAN's. The spectrum is of independent electrons on a finer mesh, with the empty bands raised by HSE06's shift. The index is at 633 nm, from ε∞ in a finite field, with that spectrum's dispersion. A defect's absorption can pull a cell's index below √ε∞.", "check_against_measurements": {"summary": "Against measurements on deposited films, at their measured densities, this method's mean error, and its root-mean-square error in a change, were: Young's modulus 15% high and 31% (9 cases, and 4 with no value); index 31% high and 76% (10 cases, and 7 with no value); dielectric constant κ 4% low and 23% (13 cases, and 1 with no value). Over amorphous materials of all sorts, they were 1% high and 2% for 50 bond lengths, and 1% high and 13% for 53 coordination numbers. The index did no better than predicting no change. No formation energy or thermal conductivity was compared.", "properties": {"Young's modulus": {"bar": "missed, with an error in a change of 31%, against a bar of 22% and 143% for predicting no change", "least_change_taken_as_resolved": "37%"}, "dielectric constant κ": {"bar": "missed, with an error in a change of 23%, against a bar of 15% and 40% for predicting no change", "least_change_taken_as_resolved": "27%"}, "mean bond length": {"bar": "missed, with an error in a change of 2.7% among films, against a bar of 2% and 22% for predicting no change", "least_change_taken_as_resolved": "4%"}, "mean coordination number": {"bar": "missed, with an error in a change of 13% (15% among films), against a bar of 10% and 69% for predicting no change", "least_change_taken_as_resolved": "17%"}}, "failed": {"refractive index": "an error in a change of 76%, against a bar of 3.5% and 18% for predicting no change"}}, "atoms_in_the_cell": {"N": 34, "Si": 69}, "density_g_per_cm3": 2.591, "youngs_modulus_gpa": 169.801, "mean_coordination": 3.67, "mean_bond_length_angstrom": 2.029, "formation_energy_ev_per_atom": -0.467, "pressure_gpa": -1.021, "bulk_modulus_gpa": 114.239, "shear_modulus_gpa": 67.797, "hse06_gap_between_levels_at_gamma_ev": 0.937, "failures": ["It gave no response to a field. Its ε∞ was very uneven or far too large, as a level in the gap can make it, and is left out."], "structure_from_the_learned_potential": {"cubic_cell_side_angstrom": 11.566, "positions_angstrom": {"N": [[6.164, 2.54, 1.997], [3.704, 6.003, 4.392], [3.743, 10.971, 10.848], [1.236, 4.772, 4.368], [2.039, 4.086, 0.14], [3.728, 6.545, 0.06], [9.599, 10.402, 0.354], [5.478, 5.6, 6.544], [6.613, 9.33, 3.063], [5.478, 8.918, 0.473], [6.507, 6.423, 11.271], [8.751, 3.651, 2.832], [0.995, 10.629, 11.386], [6.191, 4.6, 3.91], [8.71, 5.022, 0.315], [0.139, 6.058, 11.397], [5.371, 6.864, 2.301], [1.938, 1.456, 10.213], [0.274, 8.379, 1.413], [10.809, 3.433, 0.706], [4.087, 4.466, 1.993], [6.73, 7.227, 4.702], [3.223, 7.358, 7.005], [1.87, 6.156, 2.083], [3.573, 1.916, 0.876], [4.536, 11.078, 1.871], [8.653, 1.496, 0.856], [2.797, 4.6, 6.623], [10.634, 5.791, 2.4], [5.833, 1.115, 11.243], [7.127, 11.297, 1.486], [8.075, 7.084, 2.112], [10.718, 1.082, 10.619], [9.297, 7.571, 11.11]], "Si": [[2.017, 3.596, 5.422], [4.63, 9.454, 10.563], [0.256, 8.134, 8.526], [9.451, 9.228, 10.662], [2.177, 11.283, 10.263], [5.249, 10.217, 6.668], [8.104, 6.595, 0.409], [5.948, 10.096, 1.709], [4.965, 1.019, 5.902], [3.014, 10.292, 2.343], [9.609, 2.865, 6.155], [0.857, 8.22, 4.588], [8.595, 5.031, 6.728], [0.272, 2.045, 6.106], [10.926, 10.943, 10.94], [0.388, 4.332, 11.237], [2.051, 6.203, 3.831], [0.213, 0.223, 7.611], [2.44, 4.631, 8.34], [9.84, 10.843, 3.473], [8.456, 3.981, 10.334], [8.831, 11.412, 1.466], [9.508, 7.103, 3.104], [1.678, 10.077, 8.258], [9.757, 2.287, 11.392], [3.456, 2.003, 4.292], [8.41, 0.959, 6.638], [10.977, 8.874, 2.894], [2.267, 6.953, 8.473], [1.904, 0.366, 3.623], [0.363, 6.658, 1.416], [6.704, 7.626, 3.045], [6.689, 5.571, 5.288], [10.854, 8.438, 6.386], [6.296, 5.063, 10.091], [7.117, 3.2, 3.306], [5.241, 7.174, 0.614], [7.016, 1.088, 4.776], [7.594, 10.318, 4.204], [9.667, 4.436, 1.568], [9.778, 10.634, 7.093], [11.273, 1.08, 3.998], [4.852, 5.47, 3.167], [6.937, 1.374, 0.959], [9.989, 3.032, 3.919], [5.365, 2.254, 7.947], [4.402, 2.763, 2.156], [6.232, 0.786, 9.586], [7.857, 7.734, 7.603], [4.394, 0.482, 0.433], [0.343, 1.626, 9.458], [3.828, 5.933, 6.146], [1.617, 9.224, 0.656], [2.931, 5.293, 1.006], [0.271, 3.858, 8.957], [2.494, 9.831, 4.582], [2.87, 2.69, 11.061], [7.671, 2.192, 8.519], [9.859, 5.077, 8.778], [8.364, 9.657, 8.727], [6.094, 10.187, 8.846], [6.57, 5.856, 7.9], [4.324, 3.689, 9.501], [11.129, 5.005, 4.133], [2.936, 7.797, 10.616], [10.613, 6.804, 10.205], [9.821, 6.566, 5.404], [3.243, 9.112, 6.707], [6.936, 8.671, 5.744]]}}, "structure_relaxed_by_dft": {"cubic_cell_side_angstrom": 11.566, "positions_angstrom": {"N": [[6.158, 2.523, 1.979], [3.704, 6.008, 4.388], [3.751, 10.936, 10.851], [1.23, 4.788, 4.356], [2.054, 4.071, 0.135], [3.743, 6.533, 0.07], [9.643, 10.396, 0.416], [5.463, 5.613, 6.555], [6.604, 9.319, 3.094], [5.5, 8.908, 0.471], [6.518, 6.404, 11.279], [8.742, 3.654, 2.831], [1.029, 10.637, 11.355], [6.186, 4.581, 3.913], [8.736, 5.034, 0.312], [0.139, 6.046, 11.382], [5.386, 6.852, 2.311], [1.962, 1.452, 10.174], [0.285, 8.394, 1.391], [10.824, 3.427, 0.737], [4.089, 4.453, 1.998], [6.749, 7.203, 4.731], [3.19, 7.359, 7.001], [1.873, 6.154, 2.07], [3.576, 1.892, 0.86], [4.543, 11.057, 1.872], [8.675, 1.473, 0.888], [2.782, 4.595, 6.607], [10.645, 5.805, 2.399], [5.86, 1.042, 11.247], [7.148, 11.27, 1.515], [8.085, 7.092, 2.109], [10.742, 1.089, 10.629], [9.313, 7.596, 11.102]], "Si": [[2.018, 3.594, 5.394], [4.658, 9.438, 10.554], [0.242, 8.158, 8.545], [9.457, 9.272, 10.678], [2.209, 11.278, 10.216], [5.213, 10.233, 6.634], [8.123, 6.602, 0.401], [5.958, 10.08, 1.719], [4.921, 1.04, 5.906], [3.016, 10.282, 2.338], [9.626, 2.911, 6.138], [0.884, 8.234, 4.565], [8.609, 5.045, 6.712], [0.272, 2.043, 6.079], [10.942, 10.945, 10.961], [0.398, 4.308, 11.256], [2.059, 6.217, 3.818], [0.205, 0.23, 7.591], [2.436, 4.634, 8.329], [9.844, 10.823, 3.53], [8.478, 3.962, 10.324], [8.853, 11.399, 1.521], [9.528, 7.128, 3.079], [1.67, 10.098, 8.229], [9.764, 2.284, 11.415], [3.436, 1.997, 4.261], [8.419, 1.013, 6.646], [10.999, 8.884, 2.879], [2.251, 6.952, 8.485], [1.881, 0.332, 3.593], [0.372, 6.668, 1.394], [6.715, 7.608, 3.067], [6.702, 5.522, 5.317], [10.886, 8.418, 6.372], [6.297, 5.054, 10.107], [7.104, 3.183, 3.296], [5.26, 7.16, 0.623], [6.995, 1.113, 4.801], [7.577, 10.346, 4.225], [9.675, 4.449, 1.57], [9.777, 10.635, 7.041], [11.27, 1.066, 3.985], [4.856, 5.458, 3.172], [6.95, 1.343, 0.962], [9.999, 3.017, 3.895], [5.347, 2.239, 7.948], [4.392, 2.739, 2.15], [6.208, 0.784, 9.566], [7.471, 7.913, 7.786], [4.402, 0.456, 0.431], [0.356, 1.633, 9.453], [3.817, 5.941, 6.143], [1.644, 9.218, 0.626], [2.94, 5.281, 1.007], [0.264, 3.864, 8.967], [2.513, 9.854, 4.584], [2.895, 2.679, 11.04], [7.672, 2.207, 8.542], [9.858, 5.072, 8.769], [8.401, 9.735, 8.748], [6.086, 10.17, 8.8], [6.486, 5.898, 7.95], [4.32, 3.697, 9.492], [11.119, 5.0, 4.112], [2.958, 7.772, 10.628], [10.61, 6.793, 10.197], [9.816, 6.567, 5.379], [3.23, 9.114, 6.704], [6.861, 8.688, 5.737]]}}, "run_times": ["melt and quenches on learned NEPs in LAMMPS, and an anneal on PET-MAD-S 1.6, 6 runs (97 to 103 atoms): 5,457 to 7,201 s each on 4 vCPUs (AMD EPYC).", "r²SCAN+rVV10 relaxation in VASP, 6 runs (97 to 103 atoms): 247 to 1,250 s each on 16 vCPUs (AMD EPYC, Intel Xeon).", "r²SCAN response to a field in VASP, 4 runs (97 to 103 atoms): 639 to 3,418 s each on 16 vCPUs (AMD EPYC, Intel Xeon).", "r²SCAN response to a field in VASP (again, by damped steps, as the Born charges had missed their sum rule), 2 runs (97 atoms): 4,957 to 10,286 s each on 16 vCPUs (AMD EPYC).", "r²SCAN+rVV10 force constants in VASP, 4 runs (97 to 103 atoms): 548 to 2,031 s each on 16 vCPUs (AMD EPYC).", "r²SCAN+rVV10 elastic constants in VASP, 6 runs (97 to 103 atoms): 821 to 1,655 s each on 16 vCPUs (AMD EPYC).", "HSE06 levels in VASP, 4 runs (97 to 103 atoms): 109 to 131 s each on 16 vCPUs (AMD EPYC).", "r²SCAN optical spectrum in VASP, 4 runs (97 to 103 atoms): 415 to 876 s each on 16 vCPUs (AMD EPYC)."]}